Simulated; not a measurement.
{"title": "On chlorinated monoclinic HfO₂(-111), with 9.2 Cl per nm², one Hf atom takes 4 OH in exchange for the surface's halide", "sort": "ligand exchange", "process": "A model of a step in thermal atomic layer etching. Materials and reagents are varied systematically, so this pair needn't be a known or workable etch.", "surface": "chlorinated monoclinic HfO₂(-111), with 9.2 Cl per nm². The reacting atom is one of the top Hf atoms, chosen for its bonds to Cl. As prepared it has 4 O and 3 Cl as neighbours, of which no Cl is terminal. But the starting surface here is a rebuilt form that a search found, 0.76 eV below the prepared one in r²SCAN+rVV10, in which the Hf atom has already come out onto the surface, 3.2 Å from its site, and has 5 Cl and 1 O as neighbours. Some O and Cl have also changed sites.", "notation": "Each energy is that of its equation's right side less the left, so it's negative where energy is released. What isn't in square brackets is a gas.", "series": [{"series": "On chlorinated monoclinic HfO₂(-111), with 9.2 Cl per nm², one Hf atom takes 4 of an anionic ligand in exchange for the surface's halide", "what_changes": "the ligand", "here": "OH"}, {"series": "On chlorinated monoclinic HfO₂(-111), with 9.2 Cl per nm², one Hf atom takes one OH after another", "what_changes": "their number", "here": 4}, {"series": "On chlorides, heavier halides and chlorinated surfaces, a metal atom takes as many OH as its valence", "what_changes": "the surface", "here": "chlorinated monoclinic HfO₂(-111), with 9.2 Cl per nm²"}], "method": {"slab": "The slab was cut from the bulk crystal, with 3 trilayers, of which the lowest is held. Some of the top layer's O were each exchanged for two Cl, at places that were sought with the learned potential PET-MAD and ranked in r²SCAN+rVV10. Its back has the same ending, which is held too. For this record DFT relaxed all but the 42 held atoms of the slab's 120 (Hf₃₆O₆₀Cl₂₄), in a periodic cell of 11.87 by 12.09 Å at 114° (1.31 nm²) that is 30 Å high.", "dft": "Plane-wave PAW DFT in our DFT code, with a cutoff of 570 eV (around which the plane waves fade out), the Γ point alone, Gaussian smearing of 0.02 eV and a dipole correction. Each gas is one molecule in a box, at the same cutoff. Structures were converged on r²SCAN+rVV10's own forces, to 0.03 eV/Å unless a doubt says otherwise, by our optimiser, in which a learned potential only chooses the next point. Each energy is then a single point with a search for lower electronic states, magnetic ones included. The values in HSE06-D3(BJ), rev-vdW-DF2, RPBE and ωB97M-V are such single points on r²SCAN+rVV10's structures, and not those methods' own minima or saddles. RPBE has no dispersion term, so can put a state that dispersion binds, as it does a large adsorbed molecule, far too high.", "search": "Each changed surface was searched with the potential PET-MAD-S 1.6, learned from r²SCAN without spin, with D3(BJ) added, in 288 to 528 relaxations from random starts, short hot dynamics, ligands placed anew and hops of anions. Only forms in which every ligand is whole and bonded to the reacting atom, and no other metal atom has moved by over 1.6 Å, were counted. Those counts include a deeper search, from new starts and with more moves of anions, for the starting surface, the surface with 3 OH on its Hf atom and 3 Cl fewer, the surface with 4 OH on its Hf atom and 4 Cl fewer and the surface without its Hf atom and 4 Cl. The prepared surface stays the start unless DFT puts another form over 0.1 eV lower. The vacancy was also searched without the limit on moves, which gained 0.1 eV at most. More starts were then made from these states' forms and their relatives' (with other ligands, or more or fewer, on this slab or a like one), and most were first relaxed and ranked with a second learned potential. Such a start led DFT to the given form of [the starting surface], [the surface with 3 OH on its Hf atom and 3 Cl fewer] and [the surface with 4 OH on its Hf atom and 4 Cl fewer]. This record's counts and times leave out that ranking, and the starts that weren't kept. Molecules' shapes and spins were searched with the learned potential OrbMol-v2. DFT relaxed the lowest one or few of each, and its own lowest is given. A lower form may exist."}, "known_errors": ["This sort missed our check against the temperatures at which chlorosilanes and TiCl₄ begin to etch fluoride powders, which tests only an order. Over 17 cases, the energy of an atom's whole removal from one flat face in r²SCAN+rVV10 put 28 of 38 like pairs (74%) in the measured order, where the mark was 75% and chance gives 50%. Those cases rest on seven slabs, and no other ligand or sort of surface was tested.", "A search with twice the effort and another seed led DFT to a form of one of the changed surfaces over 0.1 eV lower in 11 of 46 repeated cases (by up to 1.33 eV). Those repeats were made without any deeper search. On halides, slabs with 1.5 to 2.1 times the atoms changed 12 cases' energies by 0.076 eV on average (2.1% of their mean size), and by at most 0.22. VASP, on the same structures and where it found the same total moments, changed 26 cases' energies by 0.035 eV on average (1.3% of their mean size), and by at most 0.18. A finer k-mesh changed 24 cases' energies by 0.007 eV on average (0.2% of their mean size), and by at most 0.08.", "With two or more ligands on the atom, one search alone can miss a far lower form. ", "Molecules and crystals passed our check of the changes between like cases, against measured or tabulated enthalpies, which include the vibrations that these energies lack. r²SCAN+rVV10's mean errors, with their shares of the enthalpies' mean size, were 0.17 eV (5%) for 19 sublimations of halides, 0.10 eV (9%) for 13 gaseous dimers and adducts, 0.31 eV (33%) for 9 gas reactions that each exchange two to four F for Cl (half of it from InF₃ alone) and 0.33 eV (35%) for 4 reactions that form gaseous acetylacetonates. In the first two groups its values mostly lie above the enthalpies. On r²SCAN+rVV10's structures the four shares were 4, 8, 50 and 52% in HSE06-D3(BJ); 11, 10, 39 and 46% in rev-vdW-DF2; 43, 42, 41 and 53% in RPBE; 4, 5, 35 and 24% in ωB97M-V.", "Energies are electronic ones, extrapolated to no smearing, with no zero-point, thermal or entropy terms and no spin–orbit coupling. They hold for this slab and coverage, and the slab's size wasn't varied for this case.", "These are differences between minima. No barrier was calculated, nor any decomposition of the ligands, and each gas is the one written molecule, though some would condense or form larger ones."], "doubts": ["Its Cl are crowded, as close as about 3 Å, so taking one off also releases strain."], "values": [{"quantity": "energy to take up the last ligand from its acid", "definition": "[the surface with 3 OH on its Hf atom and 3 Cl fewer] + H₂O → [the surface with 4 OH on its Hf atom and 4 Cl fewer] + HCl", "eV": {"r²SCAN+rVV10": -0.36, "HSE06-D3(BJ)": -0.22, "rev-vdW-DF2": -0.36, "RPBE": -0.43, "ωB97M-V": -0.35}, "agreement": "The 4 methods with dispersion agree on the sign, and span 0.14 eV, or 39% of r²SCAN+rVV10's value. RPBE, without dispersion, has the same sign as r²SCAN+rVV10."}, {"quantity": "energy for the atom to leave with its ligands", "definition": "[the surface with 4 OH on its Hf atom and 4 Cl fewer] → [the surface without its Hf atom and 4 Cl] + Hf(OH)₄", "eV": {"r²SCAN+rVV10": 5.83, "HSE06-D3(BJ)": 5.64, "rev-vdW-DF2": 4.87, "RPBE": 2.26, "ωB97M-V": 5.96}, "agreement": "The 4 methods with dispersion agree on the sign, and span 1.09 eV, or 19% of r²SCAN+rVV10's value. RPBE, without dispersion, has the same sign as r²SCAN+rVV10."}, {"quantity": "energy for the atom to leave as its plain halide", "definition": "[the starting surface] → [the surface without its Hf atom and 4 Cl] + HfCl₄", "eV": {"r²SCAN+rVV10": 2.27, "HSE06-D3(BJ)": 2.53, "rev-vdW-DF2": 1.85, "RPBE": 0.02, "ωB97M-V": 2.51}, "agreement": "The 4 methods with dispersion agree on the sign, and span 0.68 eV, or 30% of r²SCAN+rVV10's value."}, {"quantity": "energy of the whole removal from this site", "definition": "[the starting surface] + 4 H₂O → [the surface without its Hf atom and 4 Cl] + Hf(OH)₄ + 4 HCl", "eV": {"r²SCAN+rVV10": 3.77, "HSE06-D3(BJ)": 4.15, "rev-vdW-DF2": 3.2, "RPBE": 1.5, "ωB97M-V": 3.88}, "agreement": "The 4 methods with dispersion agree on the sign, and span 0.95 eV, or 25% of r²SCAN+rVV10's value. RPBE, without dispersion, has the same sign as r²SCAN+rVV10."}], "notes": ["With 3 OH, 1 OH lies under the surface, and no way there was calculated. So that state's energy isn't that of binding on top.", "With 3 OH, 1 of the surface's own O has changed site. That state's energy includes this, on which the methods can differ much.", "With 3 OH, the Hf atom has sunk back towards the slab, which undoes part of the rebuilding.", "With 4 OH, 1 OH lies under the surface, and no way there was calculated. So that state's energy isn't that of binding on top.", "With 4 OH, 1 of the surface's own O has changed site. That state's energy includes this, on which the methods can differ much.", "With 4 OH, the Hf atom has sunk back towards the slab, which undoes part of the rebuilding.", "Around the vacancy, 1 of the surface's own O has changed site. That state's energy includes this, on which the methods can differ much."], "states": {"about": "All of these are r²SCAN+rVV10's, unless a key names another method. An atom's number is its place in the cell, and a bonded neighbour is any atom within about 1.3 times the sum of the covalent radii. A slab's gap and edges are those of the whole thin slab at its k-points, surface states and underside included, so they aren't the material's own. Where a molecule has no bound empty level, its LUMO is a state of its box. The dipole is the whole cell's, and is positive where its positive end is on top. Numbers differ from state to state. Positions are those of the reacting atom, its ligands and their bonded neighbours, or of the atoms around a vacancy, with the vacuum along +z.", "each": [{"state": "the starting surface", "formula": "Hf₃₆O₆₀Cl₂₄", "other_starts_relaxed_by_dft_lie_higher_by_eV": [0.72, 0.72, 0.75, 0.76], "bonded_neighbours_Å": {"Hf107": "O104 2.06, Cl109 2.29, Cl110 2.34, Cl120 2.50, Cl114 2.52, Cl116 2.86"}, "bonds_that_tie_it_to_the_surface_Å": {"Hf107": [2.06, 2.5, 2.52, 2.86]}, "bader_charges_e": {"Hf107": 2.5}, "gap_eV": {"r²SCAN+rVV10": 3.55, "HSE06-D3(BJ)": 4.51}, "band_edges_from_the_vacuum_eV": {"r²SCAN+rVV10": {"highest_filled": -7.9, "lowest_empty": -4.36}, "HSE06-D3(BJ)": {"highest_filled": -8.5, "lowest_empty": -4.0}}, "dipole_e_Å": -0.1, "positions_Å": "O104 6.71 9.08 15.71; Hf107 6.29 8.54 17.65; Cl109 7.94 8.76 19.23; Cl110 4.61 7.65 19.00; Cl114 7.03 6.25 16.92; Cl116 3.93 8.69 16.04; Cl120 5.54 10.93 17.63"}, {"state": "the surface with 3 OH on its Hf atom and 3 Cl fewer", "formula": "Hf₃₆H₃O₆₃Cl₂₁", "other_starts_relaxed_by_dft_lie_higher_by_eV": [1.05, 1.06, 1.1, 1.1, 1.28], "bonded_neighbours_Å": {"Hf107": "O80 1.99, O84 2.09, O118 2.13, O122 2.18, O120 2.23, Cl111 2.49, Cl113 2.67"}, "bonds_that_tie_it_to_the_surface_Å": {"Hf107": [1.99, 2.09, 2.49, 2.67]}, "ligands'_bonds_to_metal_atoms_Å": ["OH: O118–Hf95 2.32, O118–Hf100 2.17, O118–Hf107 2.13", "OH: O120–Hf94 2.19, O120–Hf101 2.41, O120–Hf107 2.23", "OH: O122–Hf88 2.17, O122–Hf101 2.29, O122–Hf107 2.18"], "rise_from_its_starting_place_Å": -2.54, "bader_charges_e": {"Hf107": 2.68, "O118": -1.32, "O120": -1.34, "O122": -1.35, "sum over the ligands": -2.16}, "gap_eV": {"r²SCAN+rVV10": 3.64, "HSE06-D3(BJ)": 4.61}, "dipole_e_Å": -0.02}, {"state": "the surface with 4 OH on its Hf atom and 4 Cl fewer", "formula": "Hf₃₆H₄O₆₄Cl₂₀", "other_starts_relaxed_by_dft_lie_higher_by_eV": [1.46, 1.48, 1.59, 1.75, 1.79, 1.79, 1.84], "bonded_neighbours_Å": {"Hf107": "O80 1.98, O123 2.08, O117 2.13, O84 2.13, O121 2.20, O119 2.22, Cl112 2.69"}, "bonds_that_tie_it_to_the_surface_Å": {"Hf107": [1.98, 2.13, 2.69]}, "ligands'_bonds_to_metal_atoms_Å": ["OH: O117–Hf95 2.31, O117–Hf100 2.17, O117–Hf107 2.13", "OH: O119–Hf94 2.19, O119–Hf101 2.48, O119–Hf107 2.22", "OH: O121–Hf88 2.18, O121–Hf101 2.28, O121–Hf107 2.20", "OH: O123–Hf89 2.18, O123–Hf107 2.08"], "rise_from_its_starting_place_Å": -2.55, "bader_charges_e": {"Hf107": 2.72, "O117": -1.33, "O119": -1.34, "O121": -1.35, "O123": -1.3, "sum over the ligands": -2.83}, "gap_eV": {"r²SCAN+rVV10": 3.66, "HSE06-D3(BJ)": 4.64}, "band_edges_from_the_vacuum_eV": {"r²SCAN+rVV10": {"highest_filled": -7.73, "lowest_empty": -4.06}, "HSE06-D3(BJ)": {"highest_filled": -8.32, "lowest_empty": -3.68}}, "dipole_e_Å": 0.08, "positions_Å": "O80 6.12 6.67 13.55; O84 3.30 7.39 13.81; Hf88 2.12 9.09 14.37; Hf89 7.74 5.40 14.45; Hf94 8.41 9.37 14.60; Hf95 1.92 5.69 14.59; Hf100 4.54 3.13 14.94; Hf101 5.20 10.78 14.89; Hf107 4.98 7.15 15.10; Cl112 2.98 6.51 16.78; O117 4.19 5.24 14.59; H118 4.31 5.27 13.60; O119 6.49 8.74 15.44; H120 6.47 9.03 16.38; O121 3.92 9.02 15.59; H122 3.90 9.28 16.54; O123 6.47 6.07 16.09; H124 6.20 5.34 16.69"}, {"state": "H₂O", "formula": "H₂O", "bonded_neighbours_Å": {"H1": "O2 0.96"}, "bader_charges_e": {"H1": 0.57, "O2": -1.14}}, {"state": "HCl", "formula": "HCl", "bonded_neighbours_Å": {"H1": "Cl2 1.28"}, "bader_charges_e": {"H1": 0.29, "Cl2": -0.29}}, {"state": "the surface without its Hf atom and 4 Cl", "formula": "Hf₃₅O₆₀Cl₂₀", "other_starts_relaxed_by_dft_lie_higher_by_eV": [0.0, 0.34, 0.34, 0.5], "bonded_neighbours_Å": {"Cl115": "Hf94 2.48, Hf101 2.60", "O104": "Hf88 1.93, Hf101 1.98", "Hf101": "O104 1.98, O98 1.98, O77 2.00, O93 2.15, O87 2.29, Cl115 2.60", "Hf94": "O99 2.06, O85 2.11, O82 2.12, O93 2.16, O73 2.22, Cl115 2.48, Cl111 2.68", "Cl108": "Hf59 2.53, Hf89 2.55", "Cl109": "Hf95 2.54, Hf100 2.62", "Hf89": "O105 2.04, O80 2.05, O85 2.20, O83 2.25, O71 2.34, Cl114 2.38, Cl108 2.55", "Hf88": "O104 1.93, O84 2.08, O92 2.14, O79 2.20, O72 2.24, O87 2.26, Cl113 2.69"}, "gap_eV": {"r²SCAN+rVV10": 3.48, "HSE06-D3(BJ)": 4.45}, "dipole_e_Å": 0.34, "positions_Å": "Hf88 2.24 9.04 14.48; Hf89 7.80 5.41 14.71; Hf94 8.46 9.37 14.71; Hf101 5.12 10.62 14.81; O104 3.85 9.27 15.52; Cl108 5.81 6.82 13.96; Cl109 3.71 5.14 16.27; Cl115 6.57 9.03 16.29"}, {"state": "Hf(OH)₄", "formula": "HfH₄O₄", "bonded_neighbours_Å": {"Hf1": "O4 1.93, O8 1.93, O6 1.93, O2 1.93"}, "bader_charges_e": {"Hf1": 2.69, "O2": -1.28, "O4": -1.28, "O6": -1.28, "O8": -1.28}, "homo_lumo_gap_eV": {"r²SCAN+rVV10": 6.77, "HSE06-D3(BJ)": 7.45}, "positions_Å": "Hf1 7.78 8.63 7.81; O2 6.85 7.10 7.09; H3 6.41 6.28 7.28; O4 7.29 10.20 6.80; H5 6.62 10.67 6.31; O6 7.31 8.85 9.66; H7 7.63 9.00 10.54; O8 9.69 8.36 7.67; H9 10.49 8.57 7.19"}, {"state": "HfCl₄", "formula": "HfCl₄", "bonded_neighbours_Å": {"Hf1": "Cl5 2.30, Cl4 2.30, Cl2 2.30, Cl3 2.30"}, "bader_charges_e": {"Hf1": 2.39, "Cl5": -0.6}}]}, "run_times": ["r²SCAN+rVV10 relaxation in our DFT code, with the learned potential PET-MAD choosing the steps, 31 runs (115 to 124 atoms): 49 to 217 s each on 16 vCPUs (AMD EPYC, AMD EPYC 9755, Intel Xeon).", "r²SCAN+rVV10 single point in our DFT code, with a search for lower electronic states, 31 runs (115 to 124 atoms): 109 to 409 s each on 16 vCPUs (AMD EPYC, AMD EPYC 9755, Intel Xeon, Intel Xeon 6975P-C).", "search for low forms with the learned potential PET-MAD and D3(BJ), 10 runs (115 to 124 atoms): 1,365 to 4,741 s each on 16 vCPUs (AMD EPYC, Intel Xeon).", "search for low forms with the learned potential PET-MAD and D3(BJ), 3 runs (115 to 120 atoms): 1,703 to 2,134 s each on 32 vCPUs (AMD EPYC, Intel Xeon).", "rev-vdW-DF2 single point in our DFT code, with a search for lower electronic states, 5 runs (115 to 124 atoms): 59 to 187 s each on 16 vCPUs (AMD EPYC, AMD EPYC 9755).", "RPBE single point in our DFT code, with a search for lower electronic states, 5 runs (115 to 124 atoms): 42 to 156 s each on 16 vCPUs (AMD EPYC, AMD EPYC 9755).", "HSE06-D3(BJ) single point in our DFT code, with a search for lower electronic states, 3 runs (120 to 124 atoms): 22 to 26 s each on one H100.", "ωB97M-V single point in our DFT code, with a search for lower electronic states, 3 runs (120 to 124 atoms): 77 to 92 s each on one H100.", "search for a molecule's low forms with the learned potential OrbMol-v2, 4 runs (2 to 9 atoms): 8 to 43 s each on 8 vCPUs (AMD EPYC, Intel Xeon).", "r²SCAN+rVV10 relaxation of a molecule in our DFT code, with the learned potential OrbMol-v2 choosing the steps, 4 runs (2 to 9 atoms): 13 to 36 s each on 16 vCPUs (AMD EPYC).", "r²SCAN+rVV10 single point of a molecule in our DFT code, with a search for lower electronic states, 4 runs (2 to 9 atoms): 32 to 92 s each on 8 vCPUs (AMD EPYC, AMD EPYC 9755).", "rev-vdW-DF2 single point of a molecule in our DFT code, with a search for lower electronic states, 4 runs (2 to 9 atoms): 18 to 50 s each on 8 vCPUs (AMD EPYC).", "RPBE single point of a molecule in our DFT code, with a search for lower electronic states, 4 runs (2 to 9 atoms): 9 to 32 s each on 8 vCPUs (AMD EPYC).", "HSE06-D3(BJ) single point of a molecule in our DFT code, with a search for lower electronic states, 2 runs (2 to 3 atoms): 17 to 20 s each on 8 vCPUs (AMD EPYC).", "ωB97M-V single point of a molecule in our DFT code, with a search for lower electronic states, 2 runs (2 to 3 atoms): 60 to 66 s each on 8 vCPUs (AMD EPYC).", "HSE06-D3(BJ) single point in our DFT code, with a search for lower electronic states (115 atoms): 23 s on one H200.", "ωB97M-V single point in our DFT code, with a search for lower electronic states (115 atoms): 60 s on one H200.", "HSE06-D3(BJ) single point of a molecule in our DFT code, with a search for lower electronic states (9 atoms): 29 s on 16 vCPUs (AMD EPYC).", "ωB97M-V single point of a molecule in our DFT code, with a search for lower electronic states (9 atoms): 226 s on 16 vCPUs (Intel Xeon).", "HSE06-D3(BJ) single point of a molecule in our DFT code, with a search for lower electronic states (5 atoms): 12 s on one H100.", "ωB97M-V single point of a molecule in our DFT code, with a search for lower electronic states (5 atoms): 16 s on one H200.", "HSE06-D3(BJ) single point in our DFT code, with a search for lower electronic states (115 atoms): 547 s on 16 vCPUs (AMD EPYC).", "ωB97M-V single point in our DFT code, with a search for lower electronic states (115 atoms): 2,744 s on 16 vCPUs (AMD EPYC)."]}